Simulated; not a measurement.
{"material": "amorphous Hf₂Sc₂O₇ on 4H-SiC", "family": "amorphous insulators on GaN and silicon carbide", "design": {"channel": "4H-SiC", "host": "Sc", "guest": "Hf", "share": 0.5, "nitrogen": 0}, "what": "one cell of amorphous Hf₂Sc₂O₇", "formula": "Hf18Sc18O63", "method": "Quenched from the melt with the learned potential PET-MAD, which also gave the vibrations, and relaxed with its cell in r²SCAN (our DFT code). The gap with vibrations is from one snapshot, so its difference from the gap at rest is noisy. A gap is at Γ. It passes over one filled level for every 20 anions, and up to as many empty ones that are spread over fewer than ten atoms. The optical permittivity is from r²SCAN in VASP.", "check_against_measurements": {"summary": "Barriers for holes were compared with 18 photoemission values from three groups, mostly of simple oxides on GaN. A change of insulator within one group's values was 0.63 eV off, against 1.03 eV for predicting no change, but among the metal oxides alone it was hardly better than predicting no change. Barriers for electrons failed the same check (1.6 eV off, no better than no change), and oxynitrides, the interface's own dipole and the other properties are unchecked.", "properties": {"barrier for holes": {"bar": "missed, with an error in a change of 0.63 eV, where 0.5 was allowed and predicting no change gives 1.03", "least_change_taken_as_resolved": "0.65 eV"}}, "failed": {"barrier for electrons": "an error in a change of 1.63 eV, against a bar of 0.50 and 1.60 for predicting no change"}}, "known_limit": "Against 12 measured cases on GaN and SiC, ten of this method's conduction edges were within about 0.8 eV, as often high as low. MgO's was about 3 eV too low, and that of an oxide of Al and Ti 1.5 eV too high. So a change in the barrier for electrons between insulators was no better than predicting none.", "caveats": ["By our own rule, a cell is partly crystallised if its cations' strongest Bragg peak is over half a perfect crystal's. Glassy ones have 0.15 to 0.4 of it, and some lie between.", "The hybrid's gaps of these glasses can miss those of real films by about 2 eV either way. Silica's is 9.9 eV against a measured 8.9 (Afanas'ev and Stesmans, 2000), and MgO's barriers on GaN are 2.3 eV for holes and 0.1 for electrons, against a measured 1.2 and 2.8 (Supardan and colleagues, 2019)."], "quench_ps": 13.8, "partly_crystallised": false, "density_g_cm3": 6.458, "optical_permittivity_zz": 3.931, "gap_ev": {"r2scan": 4.427, "hse06": 5.605, "dielectric_dependent_pbe0": 6.415, "dielectric_dependent_pbe0_with_vibrations": 6.426}, "cations": {"Hf": {"anions_around": 6.111, "median_bond_angstrom": 2.091}, "Sc": {"anions_around": 5.722, "median_bond_angstrom": 2.102}}, "largest_force_left_ev_angstrom": 0.027, "structure_from_learned_potential": {"lattice_angstrom": [[10.896, 0.0, 0.0], [0.0, 10.896, 0.0], [0.0, 0.0, 10.896]], "sites_fractional": [["Hf", 0.5244, 0.7507, 0.4916], ["O", 0.3157, 0.487, 0.2075], ["O", 0.0512, 0.1292, 0.2763], ["Sc", 0.4787, 0.4789, 0.3233], ["Hf", 0.0874, 0.2624, 0.6852], ["Sc", 0.9905, 0.7638, 0.3449], ["Sc", 0.3783, 0.0128, 0.5789], ["Hf", 0.9465, 0.2266, 0.0694], ["O", 0.9716, 0.6973, 0.0113], ["O", 0.125, 0.3913, 0.8192], ["O", 0.5462, 0.5397, 0.1493], ["Sc", 0.9315, 0.4853, 0.2538], ["O", 0.8516, 0.647, 0.3361], ["O", 0.2419, 0.5502, 0.6938], ["O", 0.3057, 0.7821, 0.943], ["Sc", 0.6714, 0.1046, 0.1002], ["Sc", 0.3962, 0.6092, 0.0553], ["O", 0.7849, 0.5333, 0.132], ["Hf", 0.3138, 0.4183, 0.8062], ["Sc", 0.1597, 0.0315, 0.1505], ["O", 0.6602, 0.0876, 0.2757], ["O", 0.574, 0.2463, 0.0268], ["O", 0.6859, 0.4646, 0.9088], ["O", 0.8297, 0.0542, 0.0108], ["Sc", 0.6528, 0.1062, 0.6099], ["Hf", 0.6569, 0.3938, 0.0965], ["O", 0.5234, 0.0184, 0.0547], ["O", 0.9573, 0.9015, 0.5762], ["Sc", 0.1615, 0.997, 0.8691], ["Hf", 0.7799, 0.5651, 0.4961], ["Hf", 0.0505, 0.5573, 0.7279], ["O", 0.0835, 0.1281, 0.01], ["O", 0.0769, 0.1887, 0.5116], ["O", 0.5993, 0.8105, 0.3164], ["Hf", 0.9769, 0.0406, 0.4385], ["Hf", 0.4321, 0.2881, 0.5695], ["O", 0.8826, 0.2656, 0.9072], ["Hf", 0.8215, 0.806, 0.69], ["O", 0.5838, 0.3437, 0.2639], ["O", 0.7397, 0.9756, 0.7159], ["Hf", 0.2174, 0.5445, 0.3602], ["O", 0.4235, 0.5708, 0.8722], ["O", 0.2479, 0.9449, 0.7053], ["O", 0.332, 0.327, 0.9696], ["O", 0.9166, 0.8976, 0.8397], ["Sc", 0.4001, 0.1779, 0.0545], ["Sc", 0.2048, 0.3947, 0.0881], ["O", 0.3791, 0.6497, 0.3868], ["O", 0.3298, 0.1524, 0.4669], ["O", 0.4776, 0.6994, 0.6665], ["O", 0.2643, 0.2207, 0.1896], ["O", 0.3246, 0.9647, 0.2245], ["Sc", 0.8105, 0.6202, 0.9583], ["O", 0.4801, 0.1341, 0.6694], ["O", 0.1437, 0.7029, 0.447], ["Sc", 0.3163, 0.7051, 0.772], ["Hf", 0.6604, 0.6921, 0.1928], ["O", 0.3, 0.0361, 0.9868], ["O", 0.032, 0.1076, 0.7646], ["O", 0.1013, 0.8977, 0.0113], ["O", 0.6002, 0.2608, 0.5012], ["O", 0.7877, 0.2685, 0.1633], ["O", 0.1203, 0.7327, 0.7476], ["O", 0.8252, 0.4129, 0.3928], ["O", 0.8014, 0.104, 0.4722], ["O", 0.0221, 0.3806, 0.1197], ["Sc", 0.7029, 0.9524, 0.3815], ["O", 0.358, 0.8486, 0.4974], ["Hf", 0.1969, 0.2384, 0.3674], ["Hf", 0.8557, 0.0806, 0.8213], ["O", 0.3389, 0.3938, 0.4306], ["Hf", 0.1408, 0.7175, 0.0703], ["O", 0.762, 0.2119, 0.7221], ["Hf", 0.8079, 0.3863, 0.7751], ["O", 0.883, 0.9167, 0.33], ["O", 0.6078, 0.5818, 0.4141], ["O", 0.7122, 0.7504, 0.5473], ["Sc", 0.7173, 0.2542, 0.3611], ["O", 0.9192, 0.5234, 0.8498], ["O", 0.0834, 0.6072, 0.234], ["Sc", 0.58, 0.5702, 0.7624], ["O", 0.1038, 0.4002, 0.3638], ["O", 0.7658, 0.7816, 0.0806], ["O", 0.1037, 0.8442, 0.2235], ["O", 0.2708, 0.2764, 0.6803], ["O", 0.727, 0.6998, 0.81], ["O", 0.1436, 0.9439, 0.4336], ["O", 0.2143, 0.5589, 0.9991], ["Hf", 0.4013, 0.8863, 0.0694], ["O", 0.527, 0.7507, 0.0712], ["O", 0.9594, 0.3931, 0.6519], ["Hf", 0.2677, 0.8267, 0.3381], ["O", 0.4705, 0.4132, 0.6998], ["O", 0.71, 0.4857, 0.652], ["Sc", 0.1304, 0.8416, 0.5964], ["O", 0.568, 0.9532, 0.5179], ["O", 0.9209, 0.6429, 0.6118], ["Sc", 0.912, 0.8752, 0.0185], ["O", 0.3076, 0.7359, 0.172]]}, "structure_after_r2scan": {"lattice_angstrom": [[11.051, 0.034, 0.408], [0.034, 11.083, 0.206], [0.408, 0.206, 10.58]], "sites_fractional": [["Hf", 0.5218, 0.7294, 0.4839], ["O", 0.2843, 0.433, 0.274], ["O", 0.0115, 0.1155, 0.223], ["Sc", 0.4751, 0.4748, 0.3338], ["Hf", 0.1059, 0.2826, 0.6391], ["Sc", 0.9603, 0.7345, 0.3789], ["Sc", 0.412, 0.9866, 0.5959], ["Hf", 0.9492, 0.226, 0.0684], ["O", 0.9797, 0.6942, 0.051], ["O", 0.1173, 0.4062, 0.7831], ["O", 0.5314, 0.5416, 0.1471], ["Sc", 0.9172, 0.5125, 0.2114], ["O", 0.8232, 0.6529, 0.3017], ["O", 0.2106, 0.6123, 0.7403], ["O", 0.3061, 0.7803, 0.9758], ["Sc", 0.665, 0.1193, 0.0852], ["Sc", 0.3944, 0.627, 0.057], ["O", 0.7737, 0.5416, 0.0968], ["Hf", 0.2954, 0.4418, 0.7948], ["Sc", 0.1695, 0.0564, 0.1302], ["O", 0.6455, 0.0938, 0.2673], ["O", 0.5573, 0.2599, 0.0293], ["O", 0.6674, 0.4482, 0.895], ["O", 0.8339, 0.0595, 0.0183], ["Sc", 0.6754, 0.0882, 0.6209], ["Hf", 0.6471, 0.4015, 0.0869], ["O", 0.528, 0.0321, 0.0204], ["O", 0.9322, 0.8664, 0.518], ["Sc", 0.1468, 0.0021, 0.8654], ["Hf", 0.7678, 0.5417, 0.4745], ["Hf", 0.0362, 0.5511, 0.685], ["O", 0.0938, 0.1432, 0.9825], ["O", 0.1398, 0.2369, 0.4544], ["O", 0.6001, 0.8105, 0.3129], ["Hf", 0.9687, 0.0086, 0.3798], ["Hf", 0.4571, 0.2672, 0.6079], ["O", 0.8977, 0.2615, 0.8945], ["Hf", 0.8088, 0.7888, 0.6664], ["O", 0.5857, 0.3454, 0.2706], ["O", 0.7839, 0.9617, 0.7185], ["Hf", 0.2133, 0.5676, 0.3957], ["O", 0.4156, 0.5794, 0.8767], ["O", 0.2447, 0.8981, 0.7205], ["O", 0.3141, 0.3468, 0.9567], ["O", 0.976, 0.9316, 0.8688], ["Sc", 0.3992, 0.1896, 0.9992], ["Sc", 0.2055, 0.3935, 0.1107], ["O", 0.3826, 0.6118, 0.4363], ["O", 0.3765, 0.1245, 0.4834], ["O", 0.4813, 0.7122, 0.6736], ["O", 0.282, 0.2091, 0.1715], ["O", 0.3158, 0.9647, 0.2156], ["Sc", 0.8418, 0.6455, 0.9373], ["O", 0.4963, 0.1075, 0.7022], ["O", 0.1474, 0.7268, 0.4855], ["Sc", 0.3276, 0.7299, 0.785], ["Hf", 0.6603, 0.691, 0.1851], ["O", 0.303, 0.0367, 0.9668], ["O", 0.0472, 0.1181, 0.7208], ["O", 0.1101, 0.9049, 0.0449], ["O", 0.6249, 0.2421, 0.5181], ["O", 0.7761, 0.2736, 0.1376], ["O", 0.9764, 0.7331, 0.7262], ["O", 0.8263, 0.4105, 0.3547], ["O", 0.8128, 0.0874, 0.4476], ["O", 0.0238, 0.3773, 0.1244], ["Sc", 0.6932, 0.9531, 0.3657], ["O", 0.382, 0.853, 0.4745], ["Hf", 0.2957, 0.2395, 0.3656], ["Hf", 0.8828, 0.0836, 0.8191], ["O", 0.394, 0.354, 0.4562], ["Hf", 0.1412, 0.7281, 0.1123], ["O", 0.7531, 0.1958, 0.7412], ["Hf", 0.8039, 0.3715, 0.7706], ["O", 0.8608, 0.9073, 0.2776], ["O", 0.6084, 0.5793, 0.387], ["O", 0.7041, 0.7201, 0.539], ["Sc", 0.7178, 0.2496, 0.3488], ["O", 0.9059, 0.5153, 0.8278], ["O", 0.0664, 0.6016, 0.2784], ["Sc", 0.5815, 0.5628, 0.7674], ["O", 0.1489, 0.4694, 0.5404], ["O", 0.7644, 0.787, 0.0586], ["O", 0.0812, 0.8493, 0.2726], ["O", 0.2821, 0.2745, 0.6955], ["O", 0.7196, 0.6932, 0.8072], ["O", 0.1378, 0.9744, 0.4616], ["O", 0.2182, 0.5655, 0.0527], ["Hf", 0.4096, 0.9068, 0.0621], ["O", 0.5172, 0.7629, 0.0835], ["O", 0.9445, 0.3735, 0.6367], ["Hf", 0.2474, 0.8552, 0.3609], ["O", 0.465, 0.4218, 0.7028], ["O", 0.7045, 0.4738, 0.6435], ["Sc", 0.0927, 0.8511, 0.6175], ["O", 0.5904, 0.9447, 0.535], ["O", 0.9216, 0.6116, 0.5332], ["Sc", 0.913, 0.8897, 0.064], ["O", 0.2831, 0.7133, 0.2362]]}, "run_times": ["r²SCAN and HSE06 on the channel's crystal in our DFT code (8 atoms): 8 s on 16 vCPUs (Intel Xeon).", "melt, quench and vibrations of the glass with PET-MAD, 6 runs (99 atoms): 1,914 to 2,050 s each on 4 vCPUs (AMD EPYC).", "r²SCAN relaxation of the glass in our DFT code, 6 runs (99 atoms): 105 to 473 s each on 16 vCPUs (AMD EPYC, Intel Xeon).", "levels of the glass in our DFT code, once with HSE06 and twice with dielectric-dependent PBE0, 6 runs (99 atoms): 345 to 867 s each on 16 vCPUs (AMD EPYC, Intel Xeon).", "melt and quench of the insulator on the channel with PET-MAD, 10 runs (279 atoms): 714 to 1,307 s each on 16 vCPUs (AMD EPYC, Intel Xeon).", "r²SCAN relaxation of the stack in our DFT code, 10 runs (375 atoms): 202 to 486 s each on 16 vCPUs (AMD EPYC)."]}